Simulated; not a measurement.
{"formula": "TlNpH2Cl8", "space_group": "P-1", "property": "relaxed structure and formation energy", "method": {"name": "r²SCAN+rVV10", "program": "dft", "known_error": "On compounds of Pa to Cm in our tests, with or without rVV10, it missed over 50 measured formation enthalpies by 0.07 to 0.08 eV per atom and 147 volumes by 2.2% on average."}, "notes": ["The hull is built from a list of measured and predicted phases of these elements, in the same method. Most of those were relaxed by a learned potential and then loosely by DFT, which in a few left the potential's cell as it was.", "In our tests the cohesive energies of Th to Cm missed by up to 1 eV per atom.", "Without spin–orbit coupling, which lowers free atoms of Tl, Pb, Bi and Po, the cohesive energy is too high.", "A label such as Cl1 counts that element's sites, in the structure's order.", "The formation energy is relative to hcp Tl, α-Np, H₂ molecules and Cl₂ molecules.", "Our list of phases has no other structure of this formula, so none was compared.", "A partly filled 5f shell has several states in r²SCAN, and a calculation can end in one that is up to 0.1 eV per atom above the lowest, with another gap and another ranking of the magnetic orders.", "The moments on neptunium are the spins alone, without the orbital moment, which opposes the spin and is usually as large or larger. The real moments on neptunium, and their order, may be quite different, or they may vanish.", "Neptunium has no stable isotope, so this crystal is radioactive.", "r²SCAN+rVV10 can choose the wrong magnetic order, or give one to a crystal that really has none."], "caution": "Some of these results are doubtful; see the notes after them.", "values": {"formation_energy_eV_per_atom": -1.36, "energy_above_hull_meV_per_atom": 30, "cohesive_energy_eV_per_atom": 3.23, "band_gap_eV": 1.12, "gap_is_direct": true, "least_direct_gap_eV": 1.12, "density_g_per_cm3": 4.06, "volume_Å3_per_atom": 24.81, "magnetic_order": "antiferromagnetic", "kind_of_order_is_decided_in_this_method": true, "net_moment_μB_per_formula_unit": 0.0, "dimensions_of_bonding": 3, "is_polar": false, "nearest_neighbours_Å": {"H–Cl": 1.3, "Np–Cl": 2.49, "Tl–Cl": 3.47}, "neighbours": {"Tl": "12 Cl at 3.47 to 3.69 Å [TlCl₁₂ cuboctahedron]", "Np": "6 Cl (2 at 2.49, 2 at 2.51 and 2 at 2.55 Å) [NpCl₆ octahedron]", "H": "1 Cl at 1.30 Å, facing 1 Cl at 2.35 Å (Cl–H···Cl 163°)", "Cl1": "1 H at 2.35 Å (bonded to another atom), 1 Np at 2.55 Å and 1 Tl at 3.47 Å", "Cl2": "1 Np at 2.49 Å and 1 Tl at 3.51 Å", "Cl3": "1 Np at 2.51 Å and 2 Tl at 3.58 and 3.69 Å", "Cl4": "1 H at 1.30 Å and 2 Tl at 3.55 and 3.60 Å (Tl–Cl–Tl 121°)"}, "lowest_mixture_of_other_formulas": [{"formula": "HCl", "space_group": "Cmc2_1", "share_of_atoms": 0.333, "formation_energy_eV_per_atom": -0.632, "structure_is_from": "the Materials Project"}, {"formula": "NpCl4", "space_group": "I4_1/a", "share_of_atoms": 0.312, "formation_energy_eV_per_atom": -2.186, "structure_is_by_analogy": true}, {"formula": "Tl2NpCl6", "space_group": "P2_1/c", "share_of_atoms": 0.188, "formation_energy_eV_per_atom": -1.813, "structure_is_from": "Alexandria"}, {"formula": "TlCl3", "space_group": "C2/m", "share_of_atoms": 0.167, "formation_energy_eV_per_atom": -0.939, "structure_is_from": "the Materials Project"}], "energy_above_that_mixture_meV_per_atom": 30}, "structure": {"cell": {"a": 6.233, "b": 6.37, "c": 7.908, "alpha": 74.31, "beta": 81.86, "gamma": 82.22}, "sites": [["Tl", "1a", 0, 0, 0], ["Np", "1g", 0, 0.5, 0.5], ["H", "2i", 0.4012, 0.1595, 0.2747], ["Cl", "2i", 0.2204, 0.125, 0.5607], ["Cl", "2i", 0.323, 0.6742, 0.3232], ["Cl", "2i", 0.1112, 0.5492, 0.7787], ["Cl", "2i", 0.4475, 0.2138, 0.1043]], "relaxed_in": "r²SCAN+rVV10", "before_relaxation": {"source": "a calculated one from the Alexandria database", "space_group": "P-1", "cell": {"a": 7.124, "b": 7.534, "c": 7.93, "alpha": 72.12, "beta": 87.17, "gamma": 83.92}, "sites": [["Tl", "1a", 0, 0, 0], ["Np", "1g", 0, 0.5, 0.5], ["H", "2i", 0.3072, 0.3031, 0.1526], ["Cl", "2i", 0.172, 0.1758, 0.6027], ["Cl", "2i", 0.1786, 0.5722, 0.1983], ["Cl", "2i", 0.2504, 0.625, 0.6254], ["Cl", "2i", 0.3788, 0.1441, 0.1313]]}}, "notes_on_the_results": {"notes": ["DFT reaches this structure both by itself and after a learned potential has taken the relaxation's first steps. No distortion of lower symmetry was looked for, except any that an order of spins or orbitals brings, so the crystal may be unstable against one.", "The crystal's relaxation moved far from the starting structure.", "Through its 12 Cl, Tl shares faces with 2 Np, edges with 4 Tl, and corners with 2 Np. Through its 6 Cl, Np shares faces with 2 Tl, and corners with 2 Tl.", "The crystal's strongest bonds, judged by their lengths, formed chains before its relaxation, and now form a three-dimensional network. A bond that joins them, Tl–Cl, has shortened from 4.59 to 3.60 Å.", "The NpCl₄ in the mixture lies 5 meV per atom below a measured form, which is in space group I4_1/amd (COD 4031207).", "Relaxing the crystal in its magnetic order failed or led to another order, so its structure is not its own minimum.", "Its gap is called direct or indirect in the zone of the magnetic cell, which is twice as large as the crystal's primitive cell and folds its bands. r²SCAN puts the filled 5f levels of neptunium too high and the empty ones too low, so the real gap may be much wider than r²SCAN's, as it was by 1.5 to 2 eV in our tests of three dioxides. The calculation leaves out spin–orbit coupling, which may narrow its gap. In our tests on 202 insulators with thallium, it took 0.15 eV off the gap in the median, and up to 1.0.", "Its bands and formation energy have no values with spin–orbit coupling, since the further runs for that didn't find the crystal's magnetic state again. In r²SCAN+rVV10 their gaps are 0.88 eV with it and 1.23 eV without it, on their own k-mesh."]}, "run_times": {"relaxation_and_ground_state": ["The learned potential PET-OMat, first guess at the structure, which DFT may not use (12 atoms): 11 s on 4 vCPUs (AMD EPYC).", "r²SCAN+rVV10 single point, 43 runs (spin-polarised): from 17 s (12 atoms, 32 k-points, light settings) to 5.3 min (12 atoms, 144 k-points) on 16 vCPUs, summing to 51 min.", "r²SCAN+rVV10 single point, 16 runs (12 atoms, 24 k-points, light settings): from 34 s to 3.1 min (spin-polarised) on 4 vCPUs (Intel Xeon), summing to 26 min.", "r²SCAN+rVV10 single point, 4 runs (24 atoms, 72 k-points, spin-polarised): 2.2 to 4.9 min each on 32 vCPUs (Intel Xeon), summing to 15 min.", "r²SCAN+rVV10 relaxation, 30 runs: from 19 s (12 atoms, 72 k-points, 2 steps) to 21 min (24 atoms, 20 k-points, spin-polarised, 12 steps) on 16 vCPUs, summing to 3.5 h.", "r²SCAN+rVV10 relaxation, 7 runs (spin-polarised): from 6.9 min (24 atoms, 20 k-points, 6 steps) to 24 min (24 atoms, 72 k-points, 12 steps) on 32 vCPUs (Intel Xeon), summing to 91 min.", "r²SCAN+rVV10 relaxation, unconverged, 2 runs (12 atoms, 36 k-points, spin-polarised, 30 steps): 17 to 19 min each on 16 vCPUs (Intel Xeon).", "r²SCAN+rVV10 relaxation, unconverged (12 atoms, 144 k-points, spin-polarised, 30 steps): 43 min on 32 vCPUs (Intel Xeon).", "r²SCAN+rVV10 single point with band energies, 6 runs (24 atoms, spin-polarised): from 2.0 min (12 k-points, bands at 11 k-points) to 6.8 min (72 k-points, bands at 79 k-points) on 16 vCPUs, summing to 27 min.", "r²SCAN+rVV10+SOC single point with band energies, 2 runs (24 atoms, 12 k-points): 16 min (bands at 11 k-points) and 51 min (with a search for the band edges over many further k-points) on 16 vCPUs (Intel Xeon).", "Together these used 185 vCPU-hours."]}}